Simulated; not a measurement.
{"formula": "Mg3Zr12Zn", "space_group": "P4/mmm", "property": "plasma frequency and Fermi velocity", "method": {"name": "r²SCAN", "program": "The DFT code and BoltzTraP2 26.3.1", "known_error": "In our tests on 28 metals, its plasma frequencies missed the measured ones by 13% in the median and were mostly too high, most of all in the magnets Fe and FeSn, at 1.7 and 2.6 times the measured."}, "notes": ["BoltzTraP2 interpolated the bands from 1012 irreducible k-points. The sums over the Fermi surface are at 300 K, without spin–orbit coupling. The plasma frequency is Drude's, unscreened. All electrons are taken to have one mean free path λ, which isn't calculated. Correlations that make electrons heavier are left out."], "values": {"plasma_frequency_eV": 2.36, "rms_fermi_velocity_1e5_m_per_s": 2.33, "resistivity_times_mean_free_path_1e-16_ohm_m2": 23.0, "lowest_plasma_frequency_eV": 2.36, "highest_plasma_frequency_eV": 2.37, "resistivity_times_mean_free_path_along_best_axis_1e-16_ohm_m2": 22.0, "resistivity_times_mean_free_path_along_worst_axis_1e-16_ohm_m2": 25.4}, "structure": {"cell": {"a": 4.447, "c": 17.773}, "sites": [["Mg", "1a", 0, 0, 0], ["Mg", "2g", 0, 0, 0.2537], ["Zr", "1c", 0.5, 0.5, 0], ["Zr", "1d", 0.5, 0.5, 0.5], ["Zr", "2h", 0.5, 0.5, 0.2547], ["Zr", "4i", 0, 0.5, 0.1268], ["Zr", "4i", 0, 0.5, 0.381], ["Zn", "1b", 0, 0, 0.5]], "relaxed_in": "r²SCAN", "starting_structure": "a calculated one from the Alexandria database"}, "ground_state": {"method": "r²SCAN", "program": "dft", "energy_above_hull_meV_per_atom": 55, "magnetic_order": "none"}, "notes_on_the_results": {"notes": ["The plasma frequency is 2.36 eV in the ab plane and 2.37 along c, with a root mean square of 2.36. On their own k-mesh, these sums have 0.86 states per eV and atom at the Fermi level.", "The resistivity times λ is 22.0 × 10⁻¹⁶ Ω m² in the ab plane and 25.4 along c, with a harmonic mean of 23.0."]}, "run_times": {"this_property": ["r²SCAN single point with band energies, 9 runs (16 atoms, 243 k-points): from 15 s (bands at 40 k-points) to 62 s (bands at 1,012 k-points) on 16 vCPUs (AMD EPYC), summing to 4.7 min.", "BoltzTraP2, band interpolation and Boltzmann transport, 5 runs (16 atoms, 16 bands): from 3 s (40 irreducible k-points) to 13 s (1,012 irreducible k-points) on 4 vCPUs (AMD EPYC), summing to 28 s.", "Together these used 77 vCPU-minutes."]}}